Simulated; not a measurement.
{"formula": "InGaF4", "space_group": "C2/m", "property": "spin–orbit splittings at the band edges", "method": {"name": "r²SCAN with spin–orbit coupling", "program": "dft", "known_error": "In our tests on 11 semiconductors with no atom heavier than tellurium, r²SCAN's split-off energies were typically 5% under the measured ones (in Carrier and Wei, arXiv:cond-mat/0403409), while its gaps are usually too narrow, and its spin splittings have had only one test against measurement (Sakano et al., arXiv:1205.3005)."}, "notes": ["The bands, and so the gap, were made self-consistent with spin–orbit coupling, with no atom moved.", "The crystal has an inversion, which with time reversal keeps every level twofold, so no band's spins are split.", "Coordinates of k are in the reciprocal axes of the conventional cell.", "The remaining notes are on the crystal's structure and ground state.", "The gap of a halide in r²SCAN is typically 25 to 35% too narrow, by our tests."], "values": {"r²SCAN_gap_without_the_coupling_eV": 2.87, "r²SCAN_gap_with_the_coupling_eV": 2.85, "valence_top_at": "near k = (0.04, 0.01, 0.21)", "conduction_bottom_at": "zone-boundary point k = (0, 1, 0)", "valence_spin_splitting_meV": 0, "valence_spin_splitting_coefficient_α_eV_Å": 0, "conduction_spin_splitting_meV": 0, "conduction_spin_splitting_coefficient_α_eV_Å": 0}, "structure": {"cell": {"a": 7.504, "b": 7.32, "c": 7.323, "beta": 120.02}, "sites": [["In", "4i", 0.2559, 0, 0.4855], ["Ga", "4e", 0.25, 0.25, 0], ["F", "4g", 0, 0.1964, 0], ["F", "4i", 0.2615, 0, 0.9225], ["F", "8j", 0.1016, 0.3097, 0.7172]], "relaxed_in": "r²SCAN", "starting_structure": "a calculated one from the Open Quantum Materials Database"}, "ground_state": {"method": "r²SCAN", "program": "dft", "energy_above_hull_meV_per_atom": 11, "magnetic_order": "none"}, "notes_on_the_results": {"notes": ["Without the coupling, neither edge is a threefold level that lies clear of the other bands, so no split-off energy is given.", "The remaining notes are on the crystal's structure and ground state.", "The crystal lies 11 meV per atom above another structure of this formula, one from OQMD in space group C2/c."]}, "run_times": {"this_property": ["r²SCAN+SOC single point with band energies (12 atoms, 60 k-points, with a search for the band edges over many further k-points): 12 s on 16 vCPUs (AMD EPYC)."]}}